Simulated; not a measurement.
{"formula": "K2Fe(CO3)(PO4)", "space_group": "P2_1/m", "property": "orbital make-up of the electronic states", "method": {"name": "r²SCAN+U (U = 2.5 eV on Fe), with Löwdin's projections of the states", "program": "our DFT code", "known_error": "In our tests on eleven compounds of Cr to Ni, VASP's U, which acts on other orbitals than our DFT code's, gave the d states 1 to 9 points more of the valence edge, in one made the lowest empty state another band's, and moved the d states' centre up by up to 0.4 eV and the anion's p down by up to 0.6 in the five where those were compared, while another choice of orbitals often changes a share by 10 to 60% of itself."}, "notes": ["Our DFT code projects the states on free atoms' orbitals, made orthogonal by Löwdin's method, and our own script averages over energy, so counts and shares are approximate.", "A shell's centre is the mean energy of the middle 80% of its filled states, over all its element's atoms, and its marks are the means around their 10% and 90% points. Its count includes its share of the bonds, so a formally empty shell has one too.", "What a shell has below the lowest energy that is counted, as in the 2s bands of N, O and F, is left out, so its count can be short.", "Energies are from the valence-band top, and states are counted down to −12 eV, or −17 for K 3p. A shell may have gaps between its marks, so its centre is a mean and needn't be a level. Weight in a distant band can pull a mark far out, and the centre too.", "The U lowers the filled states of the shell that it acts on and raises the empty ones, so these figures depend on its size.", "The shares of the highest filled and the lowest empty state are means over any states that are degenerate with them. Those within 0.3 eV can differ, since a flatter band nearby can outweigh that state.", "The rest of the states lies in shells that aren't named, such as most elements' outer s, or in no orbital, as between the atoms. Most metals' empty p shells aren't projected on, so their neighbours' counts and shares take in part of that weight.", "The remaining notes are on the crystal's structure and ground state.", "In our tests on oxides, the gap in r²SCAN with a U missed measured ones by 0.5 eV on average, and was about as often too wide as too narrow.", "r²SCAN+U can choose the wrong magnetic order, or give one to a crystal that really has none."], "structure": {"cell": {"a": 5.493, "b": 6.719, "c": 9.688, "beta": 88.65}, "sites": [["K", "4f", 0.2538, 0.0262, 0.2346], ["Fe", "2e", 0.217, 0.25, 0.6342], ["C", "2e", 0.2594, 0.25, 0.8903], ["P", "2e", 0.7251, 0.25, 0.4359], ["O", "2e", 0.0489, 0.25, 0.8319], ["O", "2e", 0.2905, 0.25, 0.0164], ["O", "2e", 0.44, 0.25, 0.7987], ["O", "2e", 0.4486, 0.25, 0.4768], ["O", "2e", 0.8775, 0.25, 0.568], ["O", "4f", 0.2185, 0.562, 0.6495]], "relaxed_in": "r²SCAN+U (U = 2.5 eV on Fe)", "starting_structure": "a calculated one from the Materials Project"}, "values": {"filled_shells": {"K 3p": {"electrons_per_atom": 6.0, "centre_eV": -11.65, "lower_mark_eV": -12.1, "upper_mark_eV": -11.3}, "Fe 3d": {"electrons_per_atom": 5.6, "centre_eV": -6.01, "lower_mark_eV": -7.8, "upper_mark_eV": -2.2}, "C 2p": {"electrons_per_atom": 1.4, "centre_eV": -5.66, "lower_mark_eV": -6.8, "upper_mark_eV": -4.9}, "P 3p": {"electrons_per_atom": 1.1, "centre_eV": -5.31, "lower_mark_eV": -7.0, "upper_mark_eV": -2.9}, "O 2p": {"electrons_per_atom": 5.0, "centre_eV": -3.08, "lower_mark_eV": -6.9, "upper_mark_eV": -0.8}}, "shares_within_0.3_eV_of_the_valence_band_top_percent": {"O 2p": 92, "Fe 3d": 6, "the rest": 2}, "shares_within_0.3_eV_of_the_conduction_band_bottom_percent": {"Fe 3d": 90, "O 2p": 8, "the rest": 1}, "shares_of_the_highest_filled_state_percent": {"O 2p": 92, "Fe 3d": 6, "the rest": 1}, "shares_of_the_lowest_empty_state_percent": {"Fe 3d": 92, "O 2p": 6, "P 3p": 1, "the rest": 1}}, "ground_state": {"method": "r²SCAN+U", "program": "our DFT code", "energy_above_hull_meV_per_atom": 18, "magnetic_order": "antiferromagnetic"}, "notes_on_the_results": {"notes": ["The highest energy at which K 3p holds most of the states is −11.24 eV, and the next band begins 2.30 eV above that."]}, "run_times": {"this_property": ["Our DFT code, r²SCAN+U single point with density of states (48 atoms, 3×3×3 k-mesh, 294-point k-mesh for the density of states, spin-polarised): 3.1 min on 16 vCPUs (AMD EPYC)."]}}